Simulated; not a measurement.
{"formula": "Cs8OI3Br3", "space_group": "R-3m", "property": "electric field gradients and quadrupole couplings", "method": {"name": "r²SCAN+rVV10", "program": "dft", "known_error": "In our tests on 74 crystals, 83 quadrupole couplings of various elements lay typically 10% from the measured ones, and within 25% four times in five, though small ones can be far off."}, "notes": ["The gradients are for atoms at rest. Vzz is the tensor's principal value of largest size. A coupling is the size of eQVzz/h, for the isotope's tabulated quadrupole moment Q (Stone, IAEA, INDC(NDS)-0833, 2021). A site's number counts its element's sites in the structure's order.", "Spin–orbit coupling is left out, which can move the gradients at and beside I. In our tests it moved some heavy elements' by next to nothing, and Bi's in Bi₂Se₃ by over half.", "The remaining notes are on the crystal's structure and ground state.", "The gap in r²SCAN+rVV10 is typically 20 to 30% too narrow, by our tests."], "values": {"sites": {"Cs1": {"Vzz_1e21_V_per_m2": -1.39, "asymmetry": 0.0, "isotope": "133Cs", "quadrupole_coupling_size_MHz": 0.115, "highest_NQR_line_MHz": 0.025}, "Cs2": {"Vzz_1e21_V_per_m2": -4.83, "asymmetry": 0.28, "isotope": "133Cs", "quadrupole_coupling_size_MHz": 0.4, "highest_NQR_line_MHz": 0.085}, "O": {"Vzz_1e21_V_per_m2": 0.048, "asymmetry": 0.0, "isotope": "17O", "quadrupole_coupling_size_MHz": 0.03, "highest_NQR_line_MHz": 0.009}, "I": {"Vzz_1e21_V_per_m2": 3.35, "asymmetry": 0.36, "isotope": "127I", "quadrupole_coupling_size_MHz": 55.7, "highest_NQR_line_MHz": 16.3}, "Br": {"Vzz_1e21_V_per_m2": 1.62, "asymmetry": 0.13, "Vzz_axis": "at right angles to c", "isotope": "79Br", "quadrupole_coupling_size_MHz": 12.1, "highest_NQR_line_MHz": 6.06}}}, "structure": {"cell": {"a": 10.207, "c": 26.156}, "sites": [["Cs", "6c", 0, 0, 0.2563], ["Cs", "18h", 0.1361, 0.8639, 0.0633], ["O", "3a", 0, 0, 0], ["I", "9d", 0.5, 0, 0.5], ["Br", "9e", 0.5, 0, 0]], "relaxed_in": "r²SCAN+rVV10", "starting_structure": "a calculated one from the Alexandria database"}, "ground_state": {"method": "r²SCAN+rVV10", "program": "dft", "energy_above_hull_meV_per_atom": 72, "magnetic_order": "none"}, "notes_on_the_results": {"notes": ["Among the atoms of Br, Vzz lies along 3 different directions.", "By Löwdin's projections, Br's p orbital along the axis of Vzz holds 1.80 electrons, and the two across it 1.83 each on average. These counts move charge from anions to cations, so they compare only between sites with like neighbours, and to about 0.03 electron. In our tests an imbalance of under 0.2 electron followed the gradient poorly."]}, "run_times": {"this_property": ["r²SCAN+rVV10 single point with electric field gradients (15 atoms, 4×4×4 k-mesh): 15 s on 16 vCPUs (Intel Xeon).", "r²SCAN+rVV10 single point (15 atoms, 4×4×4 k-mesh): 25 s on 16 vCPUs (Intel Xeon).", "Together these used 11 vCPU-minutes."]}}